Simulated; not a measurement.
{"material": "amorphous Ga₀.₉Zr₀.₁O₁.₅₅ on monolayer WS₂", "family": "amorphous insulators on monolayer channels", "design": {"channel": "WS2", "host": "Ga", "guest": "Zr", "share": 0.1, "nitrogen": 0}, "what": "one periodic stack of amorphous Ga₀.₉Zr₀.₁O₁.₅₅ and monolayer WS₂, with two interfaces", "formula": "Ga46W12Zr5H8O83S24", "method": "A stack is periodic, with one perfect trigonal prismatic sheet of 12 formula units between the two faces of a film of the insulator. The film was melted and quenched alone by the learned potential PET-MAD, with every mass set to 25 u, and four hydrogens on each face, which extra anions balance (two H₂O in an oxide). Restraints kept it within 21 Å, the anions apart, and each hydrogen on an anion near its face. That potential, with D3's dispersion, laid the sheet on the film and set the stack's height. Then r²SCAN+rVV10 relaxed its atoms for up to about eight steps at Γ, and r²SCAN at one other k-point lined up the sheet and the film's middle by the potentials at their atoms. The insulator's edges are medians over 6 cells of the glass alone, which PET-MAD quenched and r²SCAN relaxed. They are from PBE0 with 1/ε∞ of exact exchange, in one snapshot of PET-MAD's zero-point and 300 K vibrations. The sheet is cut from the 2H crystal, as r²SCAN+rVV10 relaxes that. Its edges are the free sheet's in HSE06, each moved as spin–orbit coupling moves r²SCAN's. The code is our DFT code, but for the crystal, the spin–orbit shifts and the glass's ε∞, which are VASP's.", "check_against_measurements": {"summary": "This method failed its check, against 20 barriers for holes by photoemission on MoS₂ and WS₂ of one or more layers. A change of insulator was 1.31 eV off (root mean square), where 0.5 was allowed and predicting no change gives 1.28. The values were 1.0 eV off, and the worst, one each of TiO₂ and ZnO, 2.5 eV. Three changes of channel on silica were 0.95 eV off, against 0.57. Six conduction edges by internal photoemission were from 0.4 eV too low to 1.4 eV too high. These figures are from before hydrogen was tethered to the anions in the melt. The channel's gap, which the barrier for electrons subtracts, is unchecked, as are the density, the permittivity and the bonds.", "properties": {}}, "caveats": ["The barriers rest on the dipoles of the film's faces, which the potential and the assumed amount of hydrogen set, and the standard errors leave that out. The potential feels no long-range field, and nothing keeps a film unpolarised. So a stack's barriers are for the film's middle, between faces whose own can differ by 2 eV. An insulator that is grown on a sheet may meet it quite differently, and its screening of the sheet's gap isn't included.", "A stack has a gap if r²SCAN gives it over 0.3 eV at its one k-point. The others are averaged in, and the mean is unsound if they are the majority.", "By our own rule, a cell is partly crystallised if its cations' strongest Bragg peak is over half a perfect crystal's. Glassy ones have 0.15 to 0.4 of it, and some lie between.", "The hybrid's gaps of these glasses can miss those of real films by about 2 eV either way. Silica's is 9.9 eV against a measured 8.9 (Afanas'ev and Stesmans, 2000).", "The quick quench leaves defects in some films, such as molecules of water, or silicon with under four anions."], "this_stack": {"electron_barrier_ev": -0.082, "hole_barrier_ev": 2.921, "r2scan_gap_at_one_k_point_ev": 1.97}, "mean_of_all_stacks": {"electron_barrier_ev": -0.029, "hole_barrier_ev": 2.863, "percent_with_a_gap": 100.0}, "partly_crystallised": false, "strongest_bragg_peak_of_the_cations": 0.369, "closest_pair_across_without_hydrogen": {"atoms": "S–O", "angstrom": 2.88}, "hydrogens_on_no_anion": 0, "oxygens_with_two_or_more_hydrogens": 1, "quench_ps": 14.7, "structure_from_learned_potential": {"lattice_angstrom": [[10.97, 0.0, 0.0], [-5.485, 9.5, 0.0], [0.0, 0.0, 25.942]], "sites_fractional": [["W", 0.17, 0.6759, 0.0578], ["S", 0.8343, 0.3424, 0.9975], ["S", 0.8373, 0.3422, 0.118], ["W", 0.336, 0.008, 0.0584], ["S", 0.002, 0.6756, 0.9981], ["S", 0.0034, 0.676, 0.1182], ["W", 0.1706, 0.1754, 0.0575], ["S", 0.8365, 0.8421, 0.9988], ["S", 0.8367, 0.8435, 0.1184], ["W", 0.3362, 0.5091, 0.058], ["S", 0.003, 0.1748, 0.9972], ["S", 0.0036, 0.1787, 0.1154], ["W", 0.5029, 0.8421, 0.0584], ["S", 0.171, 0.5106, 0.9971], ["S", 0.1688, 0.5089, 0.1176], ["W", 0.5025, 0.3413, 0.0592], ["S", 0.1698, 0.0077, 0.9978], ["S", 0.1691, 0.0094, 0.1182], ["W", 0.6694, 0.6752, 0.0587], ["S", 0.338, 0.3424, 0.9981], ["S", 0.3347, 0.3417, 0.1184], ["W", 0.8352, 0.0086, 0.0578], ["S", 0.5043, 0.6758, 0.9982], ["S", 0.5028, 0.6754, 0.1186], ["W", 0.6694, 0.1748, 0.0583], ["S", 0.3369, 0.8425, 0.998], ["S", 0.3355, 0.8417, 0.1186], ["W", 0.8359, 0.5083, 0.0585], ["S", 0.5023, 0.1754, 0.9985], ["S", 0.5022, 0.1743, 0.119], ["W", 0.0031, 0.8426, 0.0583], ["S", 0.6684, 0.5068, 0.9994], ["S", 0.67, 0.5093, 0.1192], ["W", 0.0029, 0.3442, 0.0567], ["S", 0.669, 0.0084, 0.9977], ["S", 0.6704, 0.0088, 0.1184], ["O", 0.4356, 0.0949, 0.345], ["O", 0.9645, 0.2826, 0.7355], ["O", 0.7681, 0.5026, 0.8235], ["O", 0.7551, 0.6835, 0.6537], ["O", 0.2522, 0.8545, 0.8841], ["O", 0.4046, 0.5854, 0.3234], ["O", 0.8091, 0.9124, 0.3994], ["Ga", 0.4291, 0.5289, 0.5822], ["Ga", 0.1087, 0.7797, 0.3742], ["O", 0.9788, 0.0542, 0.2173], ["Ga", 0.986, 0.1157, 0.2801], ["O", 0.463, 0.157, 0.681], ["Ga", 0.3673, 0.0925, 0.7433], ["Ga", 0.6527, 0.9203, 0.4196], ["Ga", 0.1724, 0.0987, 0.3722], ["Zr", 0.085, 0.7955, 0.7398], ["O", 0.7012, 0.0954, 0.6429], ["O", 0.4978, 0.9064, 0.5652], ["O", 0.7505, 0.9141, 0.592], ["O", 0.7535, 0.3462, 0.7279], ["Ga", 0.0846, 0.4743, 0.5478], ["O", 0.6862, 0.7461, 0.8122], ["Ga", 0.759, 0.313, 0.5851], ["O", 0.6114, 0.5178, 0.7288], ["O", 0.4884, 0.2423, 0.786], ["O", 0.5008, 0.719, 0.4314], ["Ga", 0.4108, 0.2725, 0.506], ["O", 0.6881, 0.8062, 0.3014], ["Ga", 0.4837, 0.2971, 0.6237], ["O", 0.1855, 0.8571, 0.3012], ["O", 0.5026, 0.6889, 0.6244], ["O", 0.6522, 0.8326, 0.7132], ["Ga", 0.2075, 0.9774, 0.6242], ["Ga", 0.762, 0.5279, 0.6892], ["O", 0.9523, 0.5935, 0.7023], ["Zr", 0.474, 0.8599, 0.7445], ["O", 0.51, 0.9456, 0.2589], ["O", 0.9148, 0.3448, 0.6324], ["O", 0.7781, 0.194, 0.5267], ["Ga", 0.4561, 0.038, 0.5385], ["Zr", 0.7802, 0.5203, 0.3753], ["O", 0.0873, 0.3851, 0.4863], ["O", 0.2743, 0.327, 0.7492], ["O", 0.9229, 0.0268, 0.6775], ["O", 0.53, 0.8943, 0.3639], ["O", 0.6635, 0.3542, 0.3364], ["Ga", 0.8158, 0.1621, 0.7803], ["Ga", 0.0619, 0.49, 0.4236], ["Zr", 0.0749, 0.1497, 0.7312], ["O", 0.207, 0.1778, 0.5188], ["Ga", 0.5439, 0.5776, 0.4558], ["O", 0.4483, 0.1402, 0.4784], ["Ga", 0.642, 0.1837, 0.6898], ["O", 0.4234, 0.846, 0.6671], ["O", 0.7687, 0.4255, 0.4523], ["O", 0.3178, 0.2679, 0.3433], ["O", 0.42, 0.612, 0.7339], ["O", 0.3178, 0.9093, 0.7567], ["O", 0.7241, 0.6661, 0.911], ["Ga", 0.0828, 0.9753, 0.5304], ["O", 0.484, 0.4904, 0.8305], ["O", 0.6832, 0.3921, 0.6369], ["Ga", 0.5907, 0.6107, 0.3188], ["Ga", 0.8661, 0.8295, 0.4534], ["Ga", 0.4871, 0.6476, 0.8042], ["Ga", 0.1851, 0.299, 0.4691], ["Ga", 0.9754, 0.436, 0.6976], ["Zr", 0.4176, 0.9988, 0.4127], ["Ga", 0.8816, 0.5824, 0.4976], ["O", 0.9395, 0.9838, 0.4964], ["O", 0.5556, 0.1992, 0.5765], ["Ga", 0.5739, 0.6407, 0.6836], ["Ga", 0.2796, 0.4505, 0.6935], ["O", 0.0283, 0.9294, 0.5994], ["O", 0.2803, 0.789, 0.3859], ["Ga", 0.635, 0.9413, 0.3029], ["Ga", 0.2613, 0.4045, 0.3413], ["O", 0.9224, 0.8181, 0.7416], ["O", 0.0813, 0.2906, 0.3139], ["O", 0.4238, 0.4432, 0.6521], ["Ga", 0.4815, 0.2756, 0.3136], ["O", 0.0247, 0.7925, 0.5044], ["O", 0.6336, 0.088, 0.4284], ["O", 0.0284, 0.9993, 0.3215], ["O", 0.2217, 0.499, 0.3941], ["Ga", 0.4924, 0.7944, 0.5095], ["O", 0.9799, 0.1642, 0.5775], ["Ga", 0.2489, 0.7126, 0.6414], ["Ga", 0.4594, 0.3906, 0.7693], ["O", 0.3835, 0.3842, 0.4575], ["Ga", 0.7614, 0.2523, 0.4612], ["Ga", 0.1877, 0.7736, 0.5161], ["O", 0.2587, 0.9544, 0.5555], ["O", 0.3963, 0.1464, 0.2543], ["Ga", 0.6933, 0.3271, 0.7987], ["O", 0.4438, 0.7808, 0.8151], ["O", 0.2275, 0.4285, 0.5758], ["O", 0.791, 0.6515, 0.3145], ["O", 0.1797, 0.0403, 0.7344], ["O", 0.1964, 0.6637, 0.5719], ["O", 0.824, 0.0911, 0.3171], ["Ga", 0.3755, 0.6887, 0.3774], ["O", 0.6784, 0.9145, 0.4898], ["Ga", 0.859, 0.8673, 0.6334], ["O", 0.6328, 0.0637, 0.7462], ["Ga", 0.382, 0.9817, 0.2862], ["O", 0.608, 0.5582, 0.3886], ["O", 0.7644, 0.2326, 0.8318], ["O", 0.746, 0.65, 0.4796], ["Ga", 0.7925, 0.8639, 0.7601], ["Ga", 0.6877, 0.5961, 0.8467], ["Ga", 0.9488, 0.2013, 0.3704], ["O", 0.9002, 0.4762, 0.551], ["O", 0.1263, 0.2751, 0.665], ["O", 0.9006, 0.0507, 0.7834], ["O", 0.4827, 0.3936, 0.5605], ["Ga", 0.5844, 0.8912, 0.6247], ["O", 0.0621, 0.6907, 0.8041], ["O", 0.5242, 0.4486, 0.2743], ["Ga", 0.8227, 0.0404, 0.5347], ["O", 0.9391, 0.7762, 0.3956], ["O", 0.1767, 0.5488, 0.6819], ["O", 0.3681, 0.8617, 0.4828], ["O", 0.9978, 0.5791, 0.3739], ["O", 0.2812, 0.1682, 0.6189], ["Ga", 0.1696, 0.2442, 0.5955], ["Ga", 0.8536, 0.8349, 0.3401], ["O", 0.9044, 0.3069, 0.4098], ["O", 0.2092, 0.9768, 0.4066], ["O", 0.0919, 0.1886, 0.4097], ["O", 0.4765, 0.6226, 0.5192], ["Ga", 0.902, 0.1678, 0.6416], ["O", 0.1716, 0.8255, 0.6619], ["O", 0.0722, 0.607, 0.4771], ["H", 0.6076, 0.4708, 0.2545], ["H", 0.13, 0.8921, 0.2845], ["H", 0.979, 0.1162, 0.1907], ["H", 0.4325, 0.1705, 0.2196], ["H", 0.9669, 0.6196, 0.8146], ["H", 0.3332, 0.8537, 0.8701], ["H", 0.7201, 0.7516, 0.9096], ["H", 0.1787, 0.7946, 0.8598]]}, "structure_after_r2scan": {"lattice_angstrom": [[10.97, 0.0, 0.0], [-5.485, 9.5, 0.0], [0.0, 0.0, 25.942]], "sites_fractional": [["W", 0.1338, 0.6983, 0.0638], ["S", 0.7993, 0.3648, 0.003], ["S", 0.8007, 0.3649, 0.1243], ["W", 0.3, 0.0302, 0.0638], ["S", 0.9665, 0.6973, 0.0032], ["S", 0.9668, 0.6982, 0.1243], ["W", 0.134, 0.1975, 0.0634], ["S", 0.7993, 0.8641, 0.0036], ["S", 0.7998, 0.8639, 0.1241], ["W", 0.3, 0.5309, 0.0639], ["S", 0.9667, 0.198, 0.003], ["S", 0.9667, 0.1999, 0.1225], ["W", 0.4668, 0.8644, 0.0642], ["S", 0.1344, 0.5325, 0.003], ["S", 0.1334, 0.5314, 0.1241], ["W", 0.4663, 0.3641, 0.0647], ["S", 0.1338, 0.0306, 0.003], ["S", 0.1339, 0.0306, 0.1238], ["W", 0.633, 0.6968, 0.0639], ["S", 0.301, 0.3645, 0.0035], ["S", 0.2987, 0.3638, 0.1246], ["W", 0.7993, 0.0306, 0.0636], ["S", 0.4669, 0.6977, 0.0034], ["S", 0.4666, 0.6973, 0.1245], ["W", 0.6341, 0.1977, 0.064], ["S", 0.3007, 0.8644, 0.0034], ["S", 0.3, 0.8643, 0.1247], ["W", 0.7996, 0.5309, 0.064], ["S", 0.467, 0.198, 0.0038], ["S", 0.4667, 0.1967, 0.1246], ["W", 0.9668, 0.8643, 0.0636], ["S", 0.6314, 0.5287, 0.0041], ["S", 0.6336, 0.5311, 0.125], ["W", 0.9669, 0.3662, 0.0631], ["S", 0.6327, 0.0308, 0.0033], ["S", 0.6339, 0.0309, 0.1246], ["O", 0.4363, 0.082, 0.3434], ["O", 0.9607, 0.2751, 0.7194], ["O", 0.7822, 0.5021, 0.8254], ["O", 0.7683, 0.6776, 0.6521], ["O", 0.2782, 0.8357, 0.8792], ["O", 0.4068, 0.573, 0.3251], ["O", 0.8134, 0.8983, 0.4013], ["Ga", 0.4444, 0.5218, 0.5814], ["Ga", 0.1087, 0.762, 0.3735], ["O", 0.9816, 0.0519, 0.2181], ["Ga", 0.9867, 0.1079, 0.2814], ["O", 0.4753, 0.1556, 0.6795], ["Ga", 0.3859, 0.0918, 0.7423], ["Ga", 0.6585, 0.9103, 0.4203], ["Ga", 0.1738, 0.0878, 0.3735], ["Zr", 0.1019, 0.7939, 0.7368], ["O", 0.7332, 0.1333, 0.6347], ["O", 0.4978, 0.8937, 0.5637], ["O", 0.761, 0.9135, 0.5931], ["O", 0.7624, 0.3546, 0.7285], ["Ga", 0.0828, 0.4508, 0.5584], ["O", 0.7089, 0.751, 0.8105], ["Ga", 0.7599, 0.2916, 0.5814], ["O", 0.6277, 0.5178, 0.7289], ["O", 0.502, 0.2407, 0.7861], ["O", 0.5034, 0.7087, 0.432], ["Ga", 0.4171, 0.2642, 0.5043], ["O", 0.6901, 0.7968, 0.3031], ["Ga", 0.4934, 0.2881, 0.6217], ["O", 0.1868, 0.8402, 0.3003], ["O", 0.5119, 0.6811, 0.624], ["O", 0.6725, 0.8342, 0.7103], ["Ga", 0.216, 0.9706, 0.6221], ["Ga", 0.7742, 0.52, 0.6888], ["O", 0.9696, 0.5941, 0.6973], ["Zr", 0.4933, 0.8632, 0.7412], ["O", 0.5123, 0.9344, 0.2597], ["O", 0.9677, 0.3707, 0.6208], ["O", 0.785, 0.184, 0.5243], ["Ga", 0.4541, 0.0237, 0.5353], ["Zr", 0.7839, 0.5058, 0.3713], ["O", 0.0987, 0.3934, 0.4903], ["O", 0.2903, 0.327, 0.7488], ["O", 0.9401, 0.0292, 0.6758], ["O", 0.5326, 0.8826, 0.365], ["O", 0.6624, 0.3405, 0.333], ["Ga", 0.8296, 0.1642, 0.7722], ["Ga", 0.0633, 0.4808, 0.4244], ["Zr", 0.0958, 0.1455, 0.7288], ["O", 0.2141, 0.1748, 0.5185], ["Ga", 0.5524, 0.5701, 0.4549], ["O", 0.4474, 0.1282, 0.4754], ["Ga", 0.6607, 0.2002, 0.6859], ["O", 0.443, 0.8507, 0.6637], ["O", 0.7608, 0.4101, 0.448], ["O", 0.3195, 0.256, 0.3443], ["O", 0.4392, 0.6127, 0.7327], ["O", 0.334, 0.9068, 0.754], ["O", 0.7613, 0.6811, 0.9106], ["Ga", 0.0888, 0.973, 0.5302], ["O", 0.5052, 0.4966, 0.8304], ["O", 0.6953, 0.3766, 0.6365], ["Ga", 0.5941, 0.6003, 0.318], ["Ga", 0.8808, 0.8198, 0.4548], ["Ga", 0.5105, 0.6529, 0.8026], ["Ga", 0.1929, 0.3033, 0.4701], ["Ga", 0.0082, 0.4507, 0.6885], ["Zr", 0.4189, 0.9858, 0.4107], ["Ga", 0.8717, 0.564, 0.4949], ["O", 0.9436, 0.9792, 0.4963], ["O", 0.5555, 0.187, 0.5724], ["Ga", 0.5914, 0.6384, 0.683], ["Ga", 0.3021, 0.4496, 0.6918], ["O", 0.0369, 0.9254, 0.5994], ["O", 0.2819, 0.7755, 0.3847], ["Ga", 0.6374, 0.9321, 0.3039], ["Ga", 0.2637, 0.3931, 0.343], ["O", 0.9421, 0.8224, 0.7378], ["O", 0.0837, 0.2811, 0.316], ["O", 0.4445, 0.4389, 0.6512], ["Ga", 0.4795, 0.2624, 0.3119], ["O", 0.025, 0.7936, 0.5029], ["O", 0.635, 0.0768, 0.4273], ["O", 0.0279, 0.9923, 0.3237], ["O", 0.2242, 0.4873, 0.3964], ["Ga", 0.4924, 0.7817, 0.5072], ["O", 0.9912, 0.1621, 0.5775], ["Ga", 0.2704, 0.7154, 0.6362], ["Ga", 0.4763, 0.3915, 0.7704], ["O", 0.3895, 0.3792, 0.4574], ["Ga", 0.7601, 0.2418, 0.4596], ["Ga", 0.1805, 0.759, 0.5133], ["O", 0.2596, 0.9426, 0.5533], ["O", 0.3936, 0.1331, 0.2536], ["Ga", 0.7085, 0.3296, 0.7988], ["O", 0.4693, 0.7884, 0.8118], ["O", 0.2449, 0.4222, 0.5758], ["O", 0.7937, 0.6419, 0.3127], ["O", 0.1979, 0.0379, 0.7322], ["O", 0.1946, 0.6514, 0.5696], ["O", 0.8252, 0.0823, 0.3194], ["Ga", 0.3786, 0.6773, 0.3777], ["O", 0.6801, 0.9078, 0.4908], ["Ga", 0.8699, 0.8652, 0.6347], ["O", 0.6498, 0.0669, 0.7387], ["Ga", 0.3809, 0.9692, 0.2845], ["O", 0.6144, 0.55, 0.3877], ["O", 0.7873, 0.2348, 0.8259], ["O", 0.7493, 0.6408, 0.4798], ["Ga", 0.8127, 0.868, 0.7581], ["Ga", 0.7091, 0.6033, 0.8481], ["Ga", 0.9536, 0.1901, 0.3723], ["O", 0.8899, 0.4609, 0.5468], ["O", 0.1494, 0.2752, 0.6641], ["O", 0.9202, 0.0586, 0.7793], ["O", 0.4941, 0.3856, 0.5588], ["Ga", 0.5922, 0.8801, 0.6205], ["O", 0.0727, 0.6848, 0.8001], ["O", 0.519, 0.4366, 0.2739], ["Ga", 0.8307, 0.0353, 0.5343], ["O", 0.9409, 0.7594, 0.3948], ["O", 0.2059, 0.5559, 0.6794], ["O", 0.366, 0.8484, 0.4817], ["O", 0.9982, 0.5609, 0.3692], ["O", 0.2917, 0.1608, 0.6175], ["Ga", 0.1818, 0.2368, 0.5936], ["Ga", 0.8562, 0.8233, 0.3411], ["O", 0.9106, 0.2956, 0.4124], ["O", 0.2103, 0.9626, 0.4055], ["O", 0.0984, 0.1826, 0.4121], ["O", 0.49, 0.6171, 0.5193], ["Ga", 0.9271, 0.1816, 0.6435], ["O", 0.1899, 0.8224, 0.6596], ["O", 0.0605, 0.6108, 0.4684], ["H", 0.5905, 0.4558, 0.2483], ["H", 0.1238, 0.8531, 0.2779], ["H", 0.9685, 0.1102, 0.1931], ["H", 0.4181, 0.1584, 0.2177], ["H", 0.9791, 0.6152, 0.8127], ["H", 0.3552, 0.8308, 0.8632], ["H", 0.7782, 0.7761, 0.9087], ["H", 0.2001, 0.778, 0.8565]]}, "definitions": "The barrier for holes is the channel's valence edge less the insulator's, and that for electrons is the insulator's conduction edge less the channel's. By our own rule, the glass's valence edge passes over one filled level for every 20 anions, which in oxides usually puts it 0.2 to 0.7 eV under the highest, and with nitrogen can put it further. Its conduction edge passes over up to as many empty levels that are spread over fewer than ten atoms.", "run_times": ["r²SCAN and HSE06 on the channel in our DFT code, 2 runs (3 to 12 atoms): 22 to 28 s each on 16 vCPUs (AMD EPYC, Intel Xeon).", "melt, quench and vibrations of the glass with PET-MAD, 6 runs (120 atoms): 2,066 to 2,532 s each on 4 vCPUs (AMD EPYC).", "r²SCAN relaxation of the glass in our DFT code, 6 runs (120 atoms): 149 to 357 s each on 16 vCPUs (AMD EPYC, Intel Xeon).", "levels of the glass in our DFT code, once with HSE06 and twice with dielectric-dependent PBE0, 6 runs (120 atoms): 392 to 522 s each on 16 vCPUs (AMD EPYC).", "melt and quench of the film with PET-MAD, 16 runs (142 atoms): 2,165 to 2,818 s each on 4 vCPUs (AMD EPYC).", "relaxation of the sheet on the film with PET-MAD and D3, 16 runs (178 atoms): 409 to 990 s each on 4 vCPUs (AMD EPYC).", "r²SCAN+rVV10 relaxation of the stack in our DFT code, 16 runs (178 atoms): 64 to 151 s each on 16 vCPUs (AMD EPYC, Intel Xeon)."]}